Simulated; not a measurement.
{"formula": "C10H6ClNO", "space_group": "P2_1/c", "property": "spin–orbit splittings at the band edges", "method": {"name": "r²SCAN with spin–orbit coupling", "program": "dft", "known_error": "In our tests on 11 semiconductors with no atom heavier than tellurium, r²SCAN's split-off energies were typically 5% under the measured ones (in Carrier and Wei, arXiv:cond-mat/0403409), while its gaps are usually too narrow, and its spin splittings have had only one test against measurement (Sakano et al., arXiv:1205.3005)."}, "notes": ["The bands, and so the gap, were made self-consistent with spin–orbit coupling, with no atom moved.", "The crystal has an inversion, which with time reversal keeps every level twofold, so no band's spins are split.", "Coordinates of k are in the reciprocal axes of the conventional cell.", "The remaining notes are on the crystal's structure and ground state.", "In a crystal of molecules, the gap in r²SCAN+rVV10 was typically 35 to 45% narrower than by G₀W₀ in our tests."], "values": {"r²SCAN_gap_without_the_coupling_eV": 2.58, "r²SCAN_gap_with_the_coupling_eV": 2.58, "valence_top_at": "near k = (0.5, 0.33, 0)", "conduction_bottom_at": "near k = (0, 0.46, 0)", "valence_spin_splitting_meV": 0, "valence_spin_splitting_coefficient_α_eV_Å": 0, "conduction_spin_splitting_meV": 0, "conduction_spin_splitting_coefficient_α_eV_Å": 0}, "structure": {"cell": {"a": 11.698, "b": 3.741, "c": 19.369, "beta": 115.18}, "sites": [["C", "4e", 0.1168, 0.1441, 0.3549], ["C", "4e", 0.1475, 0.1251, 0.4893], ["C", "4e", 0.1646, 0.0776, 0.3026], ["C", "4e", 0.184, 0.1356, 0.6245], ["C", "4e", 0.1869, 0.0454, 0.432], ["C", "4e", 0.2206, 0.4743, 0.064], ["C", "4e", 0.2828, 0.5916, 0.8254], ["C", "4e", 0.3055, 0.632, 0.9542], ["C", "4e", 0.3331, 0.6662, 0.0778], ["C", "4e", 0.3523, 0.6983, 0.8996], ["H", "4e", 0.0272, 0.2792, 0.3391], ["H", "4e", 0.0607, 0.2267, 0.9755], ["H", "4e", 0.1123, 0.1585, 0.2436], ["H", "4e", 0.2405, 0.0252, 0.6819], ["H", "4e", 0.3198, 0.6393, 0.7835], ["H", "4e", 0.4419, 0.6637, 0.4176], ["O", "4e", 0.0976, 0.1572, 0.1138], ["N", "4e", 0.3749, 0.7405, 0.0276], ["Cl", "4e", 0.4265, 0.8216, 0.1705]], "relaxed_in": "r²SCAN+rVV10", "starting_structure": "a measured one from the Crystallography Open Database"}, "ground_state": {"method": "r²SCAN+rVV10", "program": "dft", "energy_above_hull_meV_per_atom": 314, "magnetic_order": "none"}, "notes_on_the_results": {"notes": ["Without the coupling, neither edge is a threefold level that lies clear of the other bands, so no split-off energy is given.", "The remaining notes are on the crystal's structure and ground state.", "Its volume ends 7% smaller than in the measured structure from which it began. The calculation leaves out thermal and zero-point expansion."]}, "run_times": {"this_property": ["r²SCAN single point, 2 runs (76 atoms): 7 s (12 k-points) and 13 s (60 k-points) on 16 vCPUs (AMD EPYC).", "r²SCAN single point with band energies, 3 runs (76 atoms, 12 k-points): from 22 s (bands at 39 k-points) to 24 s (bands at 46 k-points) on 16 vCPUs, summing to 69 s.", "r²SCAN+SOC single point with band energies (76 atoms, 12 k-points, with a search for the band edges over many further k-points): 30 s on 16 vCPUs (AMD EPYC).", "Together these used 32 vCPU-minutes."]}}